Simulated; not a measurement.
{"material": "amorphous SiO₂/largely crystalline HfO₂ with an oxide layer of 50% Lu and 50% Sr", "family": "dipole layers between amorphous silica and largely crystalline hafnia", "design": {"dopant": "Sr", "codopant": "Lu", "share": 50}, "added_cations_1e14_per_cm2": {"Lu": 3.63, "Sr": 3.63}, "method": "Learned potentials made this structure. NEP89 quenched the two films, and PET-MAD relaxed them, and then, with every mass set to 25 u, melted the middle of the stack at 5000 K, held it at 3200 K for 4.5 ps, cooled it to 1400 K in 9 ps and then to 100 K, and relaxed it. r²SCAN at 500 eV (PAW, Γ point, dipole correction) then relaxed it for up to 12 steps, towards 0.12 eV/Å. Atoms tagged 0 stayed where the potentials put them, and those tagged 2 moved as one body. The undoped stacks' and crystalline oxides' values were calculated beforehand in the DFT code, with the same PAW files. A threshold shift is the vacuum step of a blank, which is the same stack with a layer of HfO₂, less this stack's.", "check_against_measurements": "This method missed its check: for six elements, differences between mean shifts were 0.32 V off, where 0.25 was allowed and predicting no change gives 0.44. That supports a large change's direction, and not its size. The other quantities are unchecked. No measured shift was compared for Lu. Measured with Sr alone, in other stacks: the most negative of five caps of unknown dose (Kirsch et al., Applied Physics Letters, 2008), whose shifts were 0.25 to 0.6 V in size (Sivasubramani et al., VLSI Symposium 2007).", "limits": "There is no silicon channel, gate metal or fixed charge, and the layer was put at the interface by hand. The potentials have no explicit long-range electrostatics. PET-MAD's energies favour large dipoles more than r²SCAN's do, so it probably exaggerates differences between layers. The slab's free faces can set its gap. The melt's height is fixed by an assumed volume for each oxide, which the added thickness mostly repeats.", "note": "This is one small glass. Its step scatters from glass to glass by 0.6 to 1.2 V, depending on the layer, so only the mean of many is a prediction. A state's shares are as the DFT code divides it among the atoms, and another division would give other shares.", "zero_of_the_shifts": "The blank only adds HfO₂ to HfO₂, which should shift nothing, yet its vacuum step lies 0.26 ± 0.05 V from that of the stack with no layer, for an unknown cause. So the zero of these shifts is unsure by about that much, and those from the blank were mostly more negative than the measured ones.", "threshold_shift_of_all_cells_V": {"mean": -0.801, "standard_error": 0.08, "cells": 128, "mean_from_the_stack_with_no_layer": -0.537}, "r2SCAN": {"vacuum_step_hafnia_less_silica_eV": 0.405, "slab_gap_eV": 3.467, "highest_filled_state_shares": {"O": 0.95, "Si": 0.0, "Hf": 0.05, "Sr": 0.0, "Lu": 0.0}, "lowest_empty_state_shares": {"O": 0.64, "Si": 0.18, "Hf": 0.01, "Sr": 0.16, "Lu": 0.01}, "threshold_shift_V": -1.744, "largest_force_left_eV_per_angstrom": 0.054, "dopants": {"Lu": {"effective_coordination_number": 5.48, "oxygen_bond_angstrom": 2.201, "share_of_its_oxygens_on_Si": 0.32, "share_of_its_oxygens_on_Hf": 0.73}, "Sr": {"effective_coordination_number": 4.71, "oxygen_bond_angstrom": 2.514, "share_of_its_oxygens_on_Si": 0.76, "share_of_its_oxygens_on_Hf": 0.24}}, "Si_O_Si_bridges": 42, "oxygens_on_one_Si": 12, "O_O_bonds": 0}, "structure_from_the_learned_potentials": {"cell_angstrom": [10.5, 10.5, 29.0], "elements": "O Si O O O O Si O O O Si O O O Si O O Si O Si O Si O O O Si O Si Si O Si Si O O O O Si O O O O O Si O O O O O Si Si Si Si O O O O O O O O Si O O Si Si Si O O Si O Si O Hf O O O Hf Hf Hf O O O Hf Hf O O O Hf Hf O O Hf O O O O Hf O O Hf Hf Hf O O O O O O Hf O Hf O O O O O Hf O Hf Hf O Hf O Hf O O O O O O Hf O Hf O O O O O Hf Hf O O O O O O O O O O Sr Sr O Sr O Lu Sr O Lu Lu O Lu", "tags": "101011110110010110111010100010111101110000100001001010100100000101101100222222211122122112121111122112221122211121212121212121212211221212111211111111111111111111", "positions_angstrom": [[5.121, 1.379, 13.727], [9.276, 6.598, 8.817], [1.089, 10.295, 10.015], [2.996, 5.014, 5.1], [6.615, 1.266, 11.386], [7.596, 9.005, 15.418], [1.484, 2.552, 15.008], [0.974, 2.226, 10.962], [1.563, 6.036, 6.831], [8.54, 6.073, 10.203], [0.218, 0.802, 10.962], [9.256, 2.443, 7.384], [2.486, 1.594, 8.824], [8.216, 8.607, 12.913], [8.118, 1.306, 7.273], [9.157, 1.029, 10.562], [7.708, 0.603, 13.691], [5.619, 5.34, 8.371], [3.354, 0.585, 11.223], [2.698, 0.302, 9.829], [0.24, 2.858, 15.976], [3.418, 9.474, 7.354], [1.89, 5.909, 12.991], [8.483, 7.932, 8.298], [1.547, 8.799, 13.965], [4.455, 5.193, 5.802], [5.246, 6.572, 5.44], [1.819, 4.564, 6.167], [6.601, 8.162, 12.589], [4.248, 5.209, 7.46], [0.8, 10.205, 13.937], [1.23, 3.68, 10.219], [1.667, 0.917, 14.64], [7.841, 3.387, 10.342], [0.328, 7.123, 8.763], [6.325, 7.063, 13.88], [8.352, 9.717, 14.227], [2.746, 4.156, 10.463], [0.644, 3.569, 8.671], [4.739, 2.2, 7.517], [10.146, 8.079, 6.389], [4.772, 8.794, 6.778], [7.415, 4.933, 10.678], [6.522, 4.073, 7.851], [7.016, 1.912, 6.239], [3.622, 9.763, 8.956], [6.17, 6.789, 7.898], [5.816, 9.554, 12.883], [5.922, 2.996, 6.76], [5.887, 7.631, 6.525], [7.712, 1.738, 10.239], [8.675, 8.676, 6.873], [0.285, 0.122, 12.441], [8.685, 10.321, 6.921], [0.349, 4.62, 11.297], [0.257, 4.085, 6.064], [2.465, 3.141, 6.688], [7.276, 5.078, 12.28], [2.119, 8.528, 7.207], [7.323, 1.287, 8.688], [10.026, 3.853, 7.517], [3.101, 0.407, 6.621], [5.366, 3.873, 5.5], [6.27, 0.634, 12.89], [0.922, 7.451, 7.27], [6.483, 5.363, 13.67], [4.972, 4.758, 13.561], [9.201, 5.213, 7.918], [0.762, 4.739, 12.911], [5.88, 5.179, 9.987], [3.167, 1.871, 7.369], [7.318, 8.254, 6.035], [9.651, 2.512, 22.371], [8.296, 9.516, 23.831], [3.045, 6.012, 23.841], [8.296, 6.011, 23.833], [9.664, 6.01, 22.364], [6.994, 4.259, 23.47], [9.663, 9.513, 22.362], [6.487, 4.289, 18.095], [4.103, 9.633, 20.215], [5.489, 2.364, 16.445], [1.749, 7.761, 23.471], [7.001, 7.762, 23.462], [9.401, 5.884, 20.13], [8.237, 0.776, 21.881], [5.846, 2.514, 23.899], [0.156, 2.499, 18.472], [5.289, 5.98, 18.561], [2.987, 4.254, 21.89], [9.216, 4.259, 17.982], [1.741, 0.764, 23.478], [9.476, 7.869, 18.247], [1.451, 7.908, 18.061], [1.617, 6.089, 19.905], [7.177, 4.848, 15.025], [5.327, 9.578, 18.585], [0.593, 2.512, 23.9], [5.516, 4.259, 22.086], [5.46, 2.503, 18.523], [2.685, 4.265, 19.727], [4.411, 6.012, 22.368], [0.268, 4.259, 22.088], [5.856, 6.017, 23.891], [1.584, 2.491, 19.986], [9.424, 2.574, 20.125], [3.0, 7.764, 21.887], [5.515, 0.766, 22.086], [4.399, 2.513, 22.378], [4.124, 2.504, 20.148], [2.705, 0.798, 19.726], [4.104, 5.919, 20.222], [5.857, 9.51, 23.892], [4.007, 4.29, 18.115], [5.526, 7.763, 22.074], [9.333, 0.735, 18.228], [6.994, 0.765, 23.47], [6.909, 2.553, 19.965], [4.411, 9.514, 22.37], [0.094, 9.566, 18.619], [3.037, 2.515, 23.859], [2.687, 7.812, 19.785], [8.238, 4.253, 21.882], [7.989, 4.303, 19.666], [0.604, 6.015, 23.895], [1.32, 0.772, 18.13], [3.045, 9.515, 23.842], [4.007, 0.756, 18.101], [0.267, 0.766, 22.087], [2.986, 0.776, 21.892], [6.053, 7.89, 15.976], [4.847, 9.384, 16.252], [1.743, 4.259, 23.477], [8.288, 2.514, 23.85], [6.789, 5.976, 19.909], [0.278, 7.762, 22.078], [6.562, 7.754, 17.87], [8.251, 7.764, 21.877], [7.971, 0.748, 19.736], [0.146, 6.108, 18.422], [9.399, 9.613, 20.248], [0.603, 9.509, 23.894], [1.245, 4.251, 18.272], [6.798, 9.508, 19.955], [6.028, 7.431, 11.346], [9.953, 5.232, 13.704], [1.302, 3.303, 13.539], [6.52, 0.745, 18.256], [4.825, 6.273, 16.3], [3.017, 2.878, 15.441], [3.927, 6.108, 11.536], [10.456, 7.488, 12.498], [4.141, 7.785, 18.438], [3.524, 2.572, 12.276], [0.176, 6.042, 16.374], [4.829, 4.194, 15.79], [2.2, 7.239, 15.818], [9.875, 9.946, 14.696], [9.358, 4.596, 15.755], [4.221, 0.927, 15.776], [1.57, 9.551, 20.037], [7.999, 7.75, 19.748]]}, "structure_after_r2SCAN": {"cell_angstrom": [10.5, 10.5, 29.0], "elements": "O Si O O O O Si O O O Si O O O Si O O Si O Si O Si O O O Si O Si Si O Si Si O O O O Si O O O O O Si O O O O O Si Si Si Si O O O O O O O O Si O O Si Si Si O O Si O Si O Hf O O O Hf Hf Hf O O O Hf Hf O O O Hf Hf O O Hf O O O O Hf O O Hf Hf Hf O O O O O O Hf O Hf O O O O O Hf O Hf Hf O Hf O Hf O O O O O O Hf O Hf O O O O O Hf Hf O O O O O O O O O O Sr Sr O Sr O Lu Sr O Lu Lu O Lu", "tags": "101011110110010110111010100010111101110000100001001010100100000101101100222222211122122112121111122112221122211121212121212121212211221212111211111111111111111111", "positions_angstrom": [[5.029, 1.653, 13.55], [9.276, 6.598, 8.817], [1.084, 10.368, 10.021], [2.996, 5.014, 5.1], [6.589, 1.39, 11.287], [7.58, 9.299, 15.305], [1.353, 3.046, 14.795], [1.036, 2.354, 10.94], [1.563, 6.036, 6.831], [8.485, 6.128, 10.157], [0.238, 0.954, 10.911], [9.256, 2.443, 7.384], [2.486, 1.594, 8.824], [8.226, 8.982, 12.795], [8.118, 1.306, 7.273], [9.189, 1.176, 10.488], [7.629, 0.93, 13.628], [5.619, 5.34, 8.371], [3.352, 0.643, 11.227], [2.709, 0.322, 9.841], [0.069, 3.317, 15.706], [3.418, 9.474, 7.354], [1.764, 6.3, 12.582], [8.483, 7.932, 8.298], [1.602, 9.246, 14.03], [4.455, 5.193, 5.802], [5.246, 6.572, 5.44], [1.819, 4.564, 6.167], [6.647, 8.447, 12.433], [4.248, 5.209, 7.46], [0.773, 10.593, 13.929], [1.232, 3.806, 10.167], [1.593, 1.397, 14.484], [7.837, 3.473, 10.277], [0.328, 7.123, 8.763], [6.362, 7.352, 13.697], [8.32, 10.059, 14.142], [2.733, 4.326, 10.359], [0.644, 3.569, 8.671], [4.739, 2.2, 7.517], [10.146, 8.079, 6.389], [4.772, 8.794, 6.778], [7.396, 5.0, 10.642], [6.522, 4.073, 7.851], [7.016, 1.912, 6.239], [3.622, 9.763, 8.956], [6.17, 6.789, 7.898], [5.79, 9.775, 12.831], [5.922, 2.996, 6.76], [5.887, 7.631, 6.525], [7.719, 1.833, 10.197], [8.675, 8.676, 6.873], [0.25, 0.315, 12.398], [8.685, 10.321, 6.921], [0.246, 4.768, 11.057], [0.257, 4.085, 6.064], [2.465, 3.141, 6.688], [7.23, 5.176, 12.217], [2.119, 8.528, 7.207], [7.323, 1.287, 8.688], [10.026, 3.853, 7.517], [3.101, 0.407, 6.621], [5.366, 3.873, 5.5], [6.201, 0.867, 12.812], [0.922, 7.451, 7.27], [6.386, 5.663, 13.507], [4.848, 5.161, 13.345], [9.201, 5.213, 7.918], [0.641, 5.127, 12.619], [5.844, 5.229, 9.979], [3.167, 1.871, 7.369], [7.318, 8.254, 6.035], [9.331, 3.034, 22.02], [7.976, 10.038, 23.48], [2.726, 6.534, 23.49], [7.976, 6.533, 23.482], [9.344, 6.533, 22.013], [6.675, 4.781, 23.119], [9.344, 10.035, 22.011], [6.161, 4.786, 17.74], [3.781, 10.113, 19.864], [5.275, 2.774, 16.175], [1.429, 8.283, 23.12], [6.681, 8.284, 23.111], [9.093, 6.39, 19.773], [7.918, 1.298, 21.53], [5.526, 3.036, 23.548], [-0.136, 3.004, 18.142], [4.996, 6.493, 18.259], [2.668, 4.776, 21.539], [8.926, 4.762, 17.623], [1.421, 1.286, 23.127], [9.164, 8.378, 17.883], [1.125, 8.437, 17.775], [1.31, 6.61, 19.569], [7.015, 5.146, 14.881], [5.048, 10.058, 18.279], [0.274, 3.034, 23.549], [5.197, 4.781, 21.735], [5.173, 2.98, 18.236], [2.375, 4.78, 19.386], [4.092, 6.534, 22.017], [-0.052, 4.781, 21.737], [5.536, 6.539, 23.54], [1.275, 2.995, 19.64], [9.112, 3.096, 19.774], [2.68, 8.286, 21.536], [5.196, 1.288, 21.735], [4.08, 3.035, 22.026], [3.803, 3.016, 19.799], [2.386, 1.301, 19.387], [3.789, 6.452, 19.876], [5.537, 10.032, 23.541], [3.702, 4.821, 17.766], [5.207, 8.286, 21.723], [9.029, 1.262, 17.88], [6.674, 1.287, 23.119], [6.609, 3.066, 19.638], [4.091, 10.036, 22.019], [-0.22, 10.085, 18.268], [2.717, 3.037, 23.508], [2.375, 8.34, 19.461], [7.918, 4.775, 21.531], [7.696, 4.807, 19.321], [0.284, 6.537, 23.544], [1.03, 1.279, 17.774], [2.725, 10.037, 23.491], [3.717, 1.228, 17.774], [-0.052, 1.288, 21.736], [2.667, 1.298, 21.541], [5.88, 8.367, 15.696], [4.693, 9.865, 15.947], [1.423, 4.781, 23.126], [7.968, 3.036, 23.499], [6.485, 6.464, 19.585], [-0.042, 8.285, 21.727], [6.254, 8.257, 17.613], [7.931, 8.286, 21.526], [7.682, 1.253, 19.404], [-0.15, 6.641, 18.099], [9.087, 10.129, 19.887], [0.284, 10.031, 23.543], [0.947, 4.769, 17.947], [6.488, 10.005, 19.657], [6.134, 7.706, 11.167], [9.848, 5.673, 13.391], [1.194, 3.734, 13.31], [6.224, 1.223, 17.965], [4.659, 6.773, 15.98], [2.868, 3.396, 15.212], [3.892, 6.414, 11.363], [10.52, 7.988, 12.558], [3.773, 8.27, 18.03], [3.443, 2.773, 12.151], [-0.009, 6.552, 16.043], [4.708, 4.654, 15.617], [2.224, 7.706, 15.827], [9.833, 10.338, 14.653], [9.211, 5.052, 15.457], [3.966, 1.365, 15.545], [1.246, 10.08, 19.702], [7.702, 8.253, 19.403]]}, "run_times": ["melt and quench of 2 cells with the learned potential PET-MAD, 64 runs (162 atoms): 1,963 to 6,374 s each on 4 vCPUs (AMD EPYC, Intel Xeon).", "r²SCAN relaxation, 128 runs (162 atoms): 132 to 959 s each on 16 vCPUs (AMD EPYC, Intel Xeon).", "HSE06 single point, 4 runs (162 atoms): 443 to 1,154 s each on 16 vCPUs (AMD EPYC, Intel Xeon)."]}